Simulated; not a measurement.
{"material": "Ca on CdZnTe₂(001)", "family": "semiconductors under one contact", "design": {"semiconductor": "CdZnTe2", "face": "(001)", "contact": "Ca"}, "name": "Ca on CdZnTe₂(001)", "semiconductor": "CdZnTe2", "semiconductor_face": "(001)", "contact": "Ca", "contact_structure": "fcc", "contact_space_group": "Fm-3m", "spin": "none, so any magnetic order is left out", "terminating_element": null, "segregated_element": null, "method": "Periodic cells of alternating semiconductor and contact, each with two interfaces and its own orientation of the contact, which takes the strain. The learned potential PET-MAD chose each cell's endings and arrangement. Our DFT code then relaxed all but the semiconductor's middle in r²SCAN (PAW, 480 eV). A barrier joins r²SCAN's Fermi level to the bulk's HSE06 band edges through the electrostatic potential in that middle, with spin–orbit coupling in the valence edge. It and the interface energy are means of the cell's two interfaces. The interface energy is against the bulk semiconductor and the strained contact, whose strain energy is the learned potential's, at the chemical potentials given, which are in the middle of any range that is left free, and against the pure element for any added atoms. That with no reservoir has each cell at the potentials that favour it least, of those that the two crystals allow with the difference between the two mixed elements held as given. A relaxation has settled once its forces are under 0.12 eV/Å and the next step promises under 0.03 eV, or once they are under 0.35 eV/Å and two steps have gained under 0.03 eV.", "check_against_measurements": {"summary": "The calculated electron barriers were compared with 84 published values, for cleanly laid metals and a few silicides on 16 semiconductors, and their difference between two semiconductors under one contact was 0.42 eV off (root mean square), or 0.38 eV without two partly finished cases. Diamond, SiC, GaN and ZnO were then set aside, as their barriers had been 0.6 to 1.2 eV off in separate checks of changing the contact, and on the other eleven it was 0.30 eV off, against 0.58 eV for predicting none, with barriers that were 0.16 eV too low on average, and nearly 0.4 eV on ZnS, ZnTe and CdTe. The difference between two contacts on one III–V crystal was worse than predicting none, and so was that between two nitrides or other such compounds on Si or Ge. On Ge, counting a later comparison, six of the seven contacts that were calculated under 0.35 eV measure 0.49 to 0.60. The ordered alloys, InAs, GaSb, AlSb, AlP, BP, BAs, BeTe, CdSe, the polar faces of CdS, compound contacts on any of these but Si and Ge, hole barriers, interface energies and the effect of changing the face are unchecked.", "properties": {"electron barrier": {"bar": "missed, with an error in a change of 0.42 eV, against a bar of 0.40 and 1.50 for predicting no change, once two partly finished cases are counted", "least_change_taken_as_resolved": "0.45 eV"}}, "failed": {"a barrier's change between two contacts on one III–V crystal": "an error in a change of 0.22 eV, against a bar of 0.40 and 0.17 for predicting no change", "a barrier's change between two nitrides or other such compounds on Si or Ge": "an error in a change of 0.36 eV, against a bar of 0.40 and 0.26 for predicting no change"}}, "notes": ["every interface is clean and at 0 K; the search lets the outer 3 to 4 Å of each crystal mix, which for a reactive metal can take up most or all of the contact, as that may be only 11 Å thick", "the search is short and can miss the lowest arrangement, and the barriers have no image lowering or band bending", "the k-mesh is shifted to leave out the zone's centre, so states at a band's very edge aren't sampled; a negative barrier means that the Fermi level lies in the band, and its size is rough", "VASP supplied the band edges' small steps from the k-mesh to the true extrema, and the spin–orbit shift", "the two mixed elements' chemical potentials differ as the energies of formation of CdTe and ZnTe do, or as nearly as the contact allows", "CdZnTe₂ is an ordered crystal, which stands for the alloy with equal parts", "a parent compound's calculated gap is 0.2 to 0.4 eV too narrow, so this crystal's is probably narrower than the real alloy's"], "caution": "Some of these results are doubtful; see the notes after them.", "electron_barrier_eV": -0.09, "hole_barrier_eV": 1.57, "hse06_band_gap_eV": 1.48, "interface_energy_J_per_m2": -3.21, "interface_energy_with_no_reservoir_J_per_m2": -2.82, "values_are": "means over the cells", "cells_without_a_result": 0, "barrier_standard_error_eV": 0.57, "barrier_standard_error_is": "from the difference between a cell's two interfaces", "chemical_potentials_against_the_elements_eV": {"Cd": -0.56, "Zn": -0.56, "Te": -0.56, "Ca": 0.0}, "cells": [{"contact_face": "(100)", "contact_strains_percent": [1.5, 1.5], "area_angstrom2": 79.8, "formula": "Ca30Cd15Te37Zn15", "electron_barrier_eV": -0.09, "hole_barrier_eV": 1.57, "interface_energy_J_per_m2": -3.21, "rough_electron_barriers_at_the_semiconductors_upper_and_lower_faces_from_the_field_in_its_middle_eV": [0.48, -0.66], "depth_of_the_deepest_atom_whose_bonding_differs_from_the_bulks_angstrom": 4.9, "k_mesh": [4, 4, 1], "largest_force_eV_per_angstrom": 0.068, "relaxation_settled": true, "thickest_mixed_layer_angstrom": 8.2, "contact_atoms": 30, "contact_atoms_over_3.6_angstrom_from_the_semiconductors": 0, "structure_from_the_learned_potential": {"lattice_angstrom": [[8.936, 0.0, 0.0], [0.0, 8.936, 0.0], [-3.427, -3.239, 39.469]], "species": ["Te", "Te", "Te", "Ca", "Ca", "Ca", "Ca", "Cd", "Cd", "Cd", "Te", "Ca", "Te", "Ca", "Ca", "Ca", "Ca", "Te", "Te", "Te", "Te", "Zn", "Zn", "Zn", "Zn", "Te", "Te", "Te", "Te", "Cd", "Cd", "Cd", "Cd", "Te", "Te", "Te", "Te", "Zn", "Zn", "Zn", "Zn", "Te", "Te", "Te", "Te", "Cd", "Cd", "Cd", "Cd", "Te", "Te", "Te", "Te", "Zn", "Zn", "Zn", "Zn", "Te", "Te", "Te", "Te", "Cd", "Cd", "Cd", "Cd", "Te", "Te", "Te", "Te", "Ca", "Ca", "Ca", "Ca", "Ca", "Zn", "Ca", "Te", "Zn", "Zn", "Ca", "Ca", "Ca", "Ca", "Te", "Ca", "Te", "Te", "Ca", "Ca", "Ca", "Ca", "Ca", "Ca", "Ca", "Ca", "Ca", "Ca"], "cartesian_positions_angstrom": [[6.398, 6.075, -17.919], [8.842, 2.778, -18.322], [5.5, 1.028, -16.093], [3.614, 4.812, -14.636], [1.46, 8.258, -14.337], [8.019, 2.596, -15.009], [6.786, 7.125, -14.517], [0.693, 5.153, -13.758], [1.897, 2.472, -13.524], [3.9, 7.35, -12.642], [7.972, 0.406, -12.665], [4.903, 1.513, -12.934], [6.26, 4.383, -13.109], [2.205, 4.546, -10.777], [1.902, 0.26, -10.749], [6.69, 8.835, -9.933], [6.693, 4.519, -10.081], [4.413, 2.178, -9.59], [0.054, 6.696, -9.444], [-0.018, 2.353, -9.357], [4.386, 6.647, -9.468], [0.049, 0.051, -7.771], [0.044, 4.524, -7.738], [4.402, -0.01, -7.814], [4.425, 4.445, -7.814], [6.702, 8.936, -6.376], [6.702, 4.468, -6.376], [2.234, 0.0, -6.376], [2.234, 4.468, -6.376], [6.702, 6.702, -4.653], [6.702, 2.234, -4.653], [2.234, 6.702, -4.653], [2.234, 2.234, -4.653], [8.936, 6.702, -2.929], [0.0, 2.234, -2.929], [4.468, 6.702, -2.929], [4.468, 2.234, -2.929], [0.0, 0.0, -1.464], [0.0, 4.468, -1.464], [4.468, 0.0, -1.464], [4.468, 4.468, -1.464], [6.702, 8.936, 0.0], [6.702, 4.468, 0.0], [2.234, 0.0, 0.0], [2.234, 4.468, 0.0], [6.702, 6.702, 1.724], [6.702, 2.234, 1.724], [2.234, 6.702, 1.724], [2.234, 2.234, 1.724], [8.936, 6.702, 3.447], [0.0, 2.234, 3.447], [4.468, 6.702, 3.447], [4.468, 2.234, 3.447], [0.0, 0.0, 4.912], [0.0, 4.468, 4.912], [4.468, 0.0, 4.912], [4.468, 4.468, 4.912], [6.702, 8.936, 6.376], [6.702, 4.468, 6.376], [2.234, 0.0, 6.376], [2.234, 4.468, 6.376], [6.745, 6.744, 8.056], [6.608, 2.197, 8.036], [2.148, 6.722, 8.058], [2.229, 2.208, 8.04], [4.413, 2.233, 9.99], [0.004, 6.763, 10.01], [8.925, 2.135, 10.004], [4.47, 6.688, 10.083], [6.746, 4.442, 10.523], [2.216, 4.43, 10.824], [2.279, 8.755, 11.366], [6.466, 0.136, 11.166], [0.275, 2.194, 13.175], [3.328, 2.77, 13.372], [4.482, 6.19, 13.432], [7.352, 4.906, 13.472], [4.217, 0.42, 13.993], [2.049, 8.177, 14.558], [1.381, 5.257, 14.573], [6.159, 2.518, 15.178], [7.728, 7.999, 14.429], [2.466, 1.962, 16.163], [4.566, 4.502, 17.042], [4.236, 7.693, 16.907], [9.032, 3.887, 17.036], [6.963, 0.133, 17.354], [7.126, 5.369, 19.054], [2.228, 4.861, 19.133], [8.664, 1.817, 19.48], [4.908, 1.988, 19.075], [0.785, -1.212, 17.445], [4.7, 5.532, 21.863], [9.242, 4.358, 22.234], [6.202, 2.316, 22.483], [2.398, -0.372, 20.752], [8.032, -1.179, 22.528]]}, "structure_relaxed_in_r2scan": {"lattice_angstrom": [[8.936, 0.0, 0.0], [0.0, 8.936, 0.0], [-3.543, -3.168, 39.733]], "species": ["Te", "Te", "Te", "Ca", "Ca", "Ca", "Ca", "Cd", "Cd", "Cd", "Te", "Ca", "Te", "Ca", "Ca", "Ca", "Ca", "Te", "Te", "Te", "Te", "Zn", "Zn", "Zn", "Zn", "Te", "Te", "Te", "Te", "Cd", "Cd", "Cd", "Cd", "Te", "Te", "Te", "Te", "Zn", "Zn", "Zn", "Zn", "Te", "Te", "Te", "Te", "Cd", "Cd", "Cd", "Cd", "Te", "Te", "Te", "Te", "Zn", "Zn", "Zn", "Zn", "Te", "Te", "Te", "Te", "Cd", "Cd", "Cd", "Cd", "Te", "Te", "Te", "Te", "Ca", "Ca", "Ca", "Ca", "Ca", "Zn", "Ca", "Te", "Zn", "Zn", "Ca", "Ca", "Ca", "Ca", "Te", "Ca", "Te", "Te", "Ca", "Ca", "Ca", "Ca", "Ca", "Ca", "Ca", "Ca", "Ca", "Ca"], "cartesian_positions_angstrom": [[6.496, 6.179, -17.911], [8.921, 2.926, -18.325], [5.575, 1.14, -16.212], [3.602, 4.972, -14.645], [1.54, 8.355, -14.478], [8.08, 2.694, -15.102], [6.766, 7.238, -14.609], [0.679, 5.282, -13.809], [1.938, 2.55, -13.604], [3.997, 7.53, -12.711], [8.052, 0.505, -12.791], [4.918, 1.599, -13.062], [6.317, 4.455, -13.158], [2.196, 4.532, -10.891], [1.887, 0.29, -10.923], [6.562, 8.733, -10.211], [6.554, 4.435, -10.082], [4.357, 2.07, -9.813], [-0.01, 6.683, -9.44], [-0.053, 2.32, -9.349], [4.301, 6.638, -9.551], [0.012, 0.022, -7.785], [0.027, 4.507, -7.734], [4.402, -0.01, -7.902], [4.402, 4.384, -7.91], [6.702, 8.936, -6.376], [6.702, 4.468, -6.376], [2.234, 0.0, -6.376], [2.234, 4.468, -6.376], [6.702, 6.702, -4.653], [6.702, 2.234, -4.653], [2.234, 6.702, -4.653], [2.234, 2.234, -4.653], [8.936, 6.702, -2.929], [0.0, 2.234, -2.929], [4.468, 6.702, -2.929], [4.468, 2.234, -2.929], [0.0, 0.0, -1.464], [0.0, 4.468, -1.464], [4.468, 0.0, -1.464], [4.468, 4.468, -1.464], [6.702, 8.936, 0.0], [6.702, 4.468, 0.0], [2.234, 0.0, 0.0], [2.234, 4.468, 0.0], [6.702, 6.702, 1.724], [6.702, 2.234, 1.724], [2.234, 6.702, 1.724], [2.234, 2.234, 1.724], [8.936, 6.702, 3.447], [0.0, 2.234, 3.447], [4.468, 6.702, 3.447], [4.468, 2.234, 3.447], [0.0, 0.0, 4.912], [0.0, 4.468, 4.912], [4.468, 0.0, 4.912], [4.468, 4.468, 4.912], [6.702, 8.936, 6.376], [6.702, 4.468, 6.376], [2.234, 0.0, 6.376], [2.234, 4.468, 6.376], [6.876, 6.704, 7.97], [5.966, 2.2, 8.232], [2.127, 6.715, 7.977], [3.038, 2.109, 8.27], [4.635, 2.228, 11.713], [0.062, 6.634, 9.996], [9.175, 2.02, 10.321], [4.531, 6.642, 10.02], [6.881, 4.184, 10.457], [2.413, 4.191, 10.557], [2.344, 8.81, 11.366], [6.682, 0.18, 10.566], [0.246, 2.222, 13.361], [3.167, 2.971, 13.786], [4.466, 6.119, 13.232], [7.352, 4.957, 13.521], [4.211, 0.42, 14.25], [1.87, 8.33, 14.591], [1.355, 5.367, 14.772], [6.126, 2.582, 15.319], [7.594, 7.999, 14.528], [2.384, 1.972, 16.406], [4.487, 4.46, 17.195], [4.097, 7.635, 16.871], [8.855, 3.846, 17.116], [6.818, -0.065, 17.56], [6.992, 5.472, 19.12], [2.141, 4.805, 19.177], [8.469, 1.83, 19.67], [4.794, 1.992, 19.24], [0.744, -1.057, 17.697], [4.619, 5.73, 21.935], [9.192, 4.496, 22.356], [6.112, 2.549, 22.654], [2.347, -0.224, 20.876], [8.014, -0.982, 22.704]]}}], "notes_on_the_results": {"notes": ["in cell 1 the two interfaces together are rich in the semiconductor's anions, as the search could choose among a face's endings and add atoms; a real contact with fewer to draw on could have another barrier", "in cell 1 none of the contact's atoms is clear of the semiconductor's, so the Fermi level is the reacted layer's, which needn't be a metal", "at electron barriers under 0.16 eV the Fermi level is inside r²SCAN's own conduction band, whose electrons may hold the barrier up", "in its cell the two crystals have mixed, so the interface isn't abrupt: the barrier there is that of the mixed layer found, and not of the contact's own crystal and face, and the interface energy includes the heat of that reaction, as far as this thin cell and short search let it go", "the search could add or remove atoms at the chemical potentials given, as if from a reservoir, and the interface energy includes what that gained; had the two crystals been their only source, with pure elements left over or the alloy's proportions shifted, the same cells would give −2.82 J/m², or less if those elements reacted in turn", "in cell 1 the thin contact has sheared, changed its structure or lost its order, as most atoms in its middle have left its crystal's sites, and the interface energy includes what that gained", "along (001) this ordered alloy is a stack of pure planes, and the search tried only three of each face's four endings, so which parent compound's layer meets the contact, and a surplus of up to a plane, may come from that limit or from only a slight preference"]}, "run_times": ["structure search with the learned potential PET-MAD (97 atoms): 433 s on 16 vCPUs (AMD EPYC).", "r²SCAN relaxation in our DFT code (97 atoms): 945 s on 16 vCPUs (Intel Xeon).", "r²SCAN single point in our DFT code (97 atoms): 1,272 s on 16 vCPUs (Intel Xeon)."]}